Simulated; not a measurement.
{"formula": "Si", "space_group": "P6_3/mmc", "property": "relaxed structure and formation energy", "method": {"name": "r²SCAN", "program": "dft", "known_error": "On elements in our tests, it missed measured volumes by 1.5% on average."}, "notes": ["A learned potential took the relaxation's first steps, and DFT finished it. No distortion of lower symmetry was looked for, except any that an order of spins or orbitals brings, so the crystal may be unstable against one.", "The hull is built from a list of measured and predicted phases of these elements, in the same method. Most of those were relaxed by a learned potential and then loosely by DFT, which in a few left the potential's cell as it was.", "The formation energy is relative to diamond Si.", "The relaxed crystal is itself among the listed phases, one from the Materials Project."], "caution": "Some of these results are doubtful; see the notes after them.", "values": {"formation_energy_eV_per_atom": 0.013, "energy_above_hull_meV_per_atom": 13, "cohesive_energy_eV_per_atom": 4.65, "band_gap_eV": 0.61, "gap_is_direct": false, "least_direct_gap_eV": 1.36, "density_g_per_cm3": 2.31, "volume_Å3_per_atom": 20.16, "magnetic_order": "none", "dimensions_of_bonding": 3, "is_polar": false, "nearest_neighbours_Å": {"Si–Si": 2.35}, "neighbours": {"Si": "4 Si (3 at 2.35 and 1 at 2.37 Å) [tetrahedron]"}}, "measured": ["Measured: band gap 1.2 eV (4-layer polytype, optical transmission).", "Measured on Si (Fd-3m): cohesive energy 109 kcal/mol (298 K).", "Measured on Si (diamond structure, Fd-3m): cohesive energy 4.63 eV per atom.", "Measured on Si (Fd-3m): cohesive energy 439 kJ/mol (enthalpy of atomization).", "Measured on Si (phase not stated): density 2.33 g/cm³ (77 K).", "Measured on Si (phase not stated): density 2.33 g/cm³ (p+ diffused layer).", "Measured on Si (cubic, Fd-3m): density 2.33 g/cm³ (298 K).", "Measured: optical gap 1.2 eV (4H, single crystal).", "Measured on Si (diamond, Fd-3m): smallest direct gap 3.4 eV (approximate).", "Measured on Si (Fd-3m): smallest direct gap 3.4 eV (300 K).", "Measured on Si (Fd-3m): volume 20.02 Å³/atom (298 K, diffraction).", "Measured on Si (Fd-3m): volume 20.02 Å³/atom (300 K, diffraction)."], "structure": {"cell": {"a": 3.832, "c": 6.341}, "sites": [["Si", "4f", "1/3", "2/3", 0.0631]], "relaxed_in": "r²SCAN", "before_relaxation": {"source": "a calculated one from the Materials Project", "space_group": "P6_3/mmc", "cell": {"a": 3.831, "c": 6.333}, "sites": [["Si", "4f", "1/3", "2/3", 0.063]]}}, "notes_on_the_results": {"notes": ["With a gap as narrow as this crystal's, r²SCAN can put the wrong valley lowest, as it does in Ge.", "Another structure of this formula, a measured one (COD 4104917) in space group Fd-3m, lies 13 meV per atom below the crystal. That structure has a formation energy of 0.000 eV per atom and 20.2 Å³ per atom, and is listed with 2 atoms in its primitive cell. On its own mesh of k-points, that structure's gap is 0.8 eV in r²SCAN (a full calculation, which looks between those k-points, may find it up to 1 eV narrower, or closed).", "No moments survive from a start with parallel spins.", "The band gap is indirect, from Γ to M. The least direct gap lies at Γ.", "At its size, the gap in r²SCAN is typically 20 to 40% too narrow, by our tests, and can be under half the real one."]}, "run_times": {"relaxation_and_ground_state": ["r²SCAN single point, 2 runs (4 atoms): 2 s (600 k-points) and 3 s (144 k-points, spin-polarised) on 4 vCPUs (AMD EPYC).", "r²SCAN relaxation (4 atoms, 320 k-points, 4 steps): 3 s on 4 vCPUs (AMD EPYC).", "r²SCAN single point with band energies, 2 runs (4 atoms, 320 k-points): 1 s (bands at 8 k-points) and 3 s (bands at 138 k-points) on 4 vCPUs (AMD EPYC).", "Together these used 48 vCPU-seconds."]}}